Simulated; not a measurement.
{"formula": "NiSeO4·H2O", "space_group": "C2/c", "property": "band gap", "method": {"name": "HSE06, without phonons or spin–orbit coupling", "program": "dft", "known_error": "In our tests on 44 magnetic insulators of 3d metals, HSE06 missed the measured gap, mostly an edge of absorption, by 0.7 eV on average, and was usually too wide."}, "notes": ["Whether the gap is direct is judged in the zone of the magnetic cell, which is twice as large as the crystal's primitive cell and folds its bands.", "Excitations within a partly filled d shell can absorb light far below this gap.", "The remaining notes are on the crystal's structure and ground state.", "r²SCAN+U can choose the wrong magnetic order, or give one to a crystal that really has none."], "caution": "The crystal's structure or ground state is in some doubt; see the notes after the results.", "structure": {"cell": {"a": 6.925, "b": 8.039, "c": 7.558, "beta": 117.49}, "sites": [["Ni", "4a", 0, 0, 0], ["H", "8f", 0.1295, 0.1973, 0.2995], ["Se", "4e", 0, 0.6656, 0.25], ["O", "4e", 0, 0.1237, 0.25], ["O", "8f", 0.1229, 0.2165, 0.6523], ["O", "8f", 0.1851, 0.4489, 0.9256]], "relaxed_in": "r²SCAN+U (U = 2.4 eV on Ni)", "starting_structure": "a calculated one from the Materials Project"}, "values": {"band_gap_eV": 5.08, "gap_type": "direct", "least_direct_gap_eV": 5.08, "sizes_of_the_largest_moments_within_atomic_spheres_μB": {"Ni": 1.73}}, "ground_state": {"method": "r²SCAN+U", "program": "dft", "energy_above_hull_meV_per_atom": 0, "band_gap_eV": 3.84, "magnetic_order": "antiferromagnetic"}, "notes_on_the_results": {"notes": ["The remaining notes are on the crystal's structure and ground state.", "Learned potentials relaxed some other structures of this formula and put them higher, and DFT didn't calculate them, so one may still be lower."]}, "run_times": {"this_property": ["HSE06 single point with band energies (36 atoms, 20 k-points, bands at 7 k-points, spin-polarised): 1.7 min on 16 vCPUs (AMD EPYC)."]}}